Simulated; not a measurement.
{"formula": "La2NiGeO6", "space_group": "P2_1/c", "property": "magnetic ground state among collinear orders", "method": {"name": "r²SCAN+U (U = 2.4 eV on Ni)", "program": "dft", "known_error": "On oxides and halides with a U in our tests, it told rightly whether a magnet has a net moment or is an antiferromagnet in 158 of 184, missed measured ordered moments by 0.3 μB on average, and gave an order to 10 of 11 that really have none. Its competing phases and elements may have used any of our builds. Put on one zero, their energies agreed within 0.13 meV per atom in nine of ten, but about one magnetic run in fifty ended in another state."}, "notes": ["The moments are spins alone, and a site's is that within a sphere whose radius is about 0.4 of its atom's shortest bond.", "A label such as O1 counts that element's sites, in the structure's order.", "In our tests on oxides of divalent Mn or Ni, the gap in r²SCAN with a U was mostly too narrow, by up to 1.8 eV."], "caution": "Some of these results are doubtful; see the notes after them.", "structure": {"cell": {"a": 5.525, "b": 5.492, "c": 9.522, "beta": 125.26}, "sites": [["La", "4e", 0.2553, 0.023, 0.75], ["Ni", "2a", 0, 0, 0], ["Ge", "2d", 0.5, 0, 0.5], ["O", "4e", 0.1907, 0.0092, 0.2611], ["O", "4e", 0.2741, 0.7149, 0.0375], ["O", "4e", 0.3256, 0.2335, 0.0381]], "relaxed_in": "r²SCAN+U (U = 2.4 eV on Ni)", "starting_structure": "a calculated one from the Alexandria database"}, "values": {"magnetic_order": "antiferromagnetic", "kind_of_order_is_decided_in_this_method": true, "net_moment_μB_per_formula_unit": 0.0, "site_moments_μB": {"Ni": [1.7, -1.7], "O1": [0.03, -0.03], "O2": [0.03, -0.03], "O3": [0.03, -0.03]}, "list_of_orders": [{"order": "the ground state's order (spins opposed in 2/3 of the Ni–Ni pairs at 5.50 Å)", "energy_meV_per_magnetic_atom": -9.2}, {"order": "spins opposed in half of the Ni–Ni pairs at 5.50 Å", "energy_meV_per_magnetic_atom": -7.0}, {"order": "spins opposed in 1/3 of the Ni–Ni pairs at 5.50 Å", "energy_meV_per_magnetic_atom": -3.9}, {"order": "parallel spins", "energy_meV_per_magnetic_atom": 0}]}, "ground_state": {"method": "r²SCAN+U", "program": "dft", "energy_above_hull_meV_per_atom": 0}, "notes_on_the_results": {"notes": ["By their coarse meshes of k-points, the list's energies can be several meV off.", "Spins are opposed in 2/3 of the Ni–Ni pairs at 5.50 Å and in none at 7.79 Å. The spins form alternating (1 1 −1) layers, 3.9 Å apart.", "This is the lowest state found from nine collinear starts. The list's distances and energies, per Ni, are from rougher runs with fewer k-points, on the structure relaxed from parallel spins. With the full k-points, and relaxed only where that promised a gain, this state lies 9.2 meV per Ni below parallel spins. Relaxing this order promised next to no gain, so its structure is the one to which the parallel start relaxed. The list leaves out the state without moments, which lies at +2336."]}}